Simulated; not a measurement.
{"formula": "ScAg", "space_group": "Pm-3m", "property": "relaxed structure and ground state", "method": {"name": "HSEsol", "program": "dft", "in_general": "The crystal is relaxed with density functional theory in a plane-wave PAW code, using HSEsol, a hybrid of PBEsol with a quarter of exact exchange at short range, with spin. DFT starts from a learned potential's guess (PET-MAD or PET-OMat) where that lies near the starting structure, and from the starting structure too where the guess goes far. A few collinear magnetic orders are tried wherever a moment survives, and the relaxation keeps the starting symmetry unless such an order lowers it. All this is at 0 K, for perfectly ordered crystals, without zero-point energy, spin–orbit coupling, a Hubbard U or long-range dispersion forces. Here r²SCAN relaxes each crystal first and searches its magnetic orders. HSEsol then relaxes it again on a coarser k-mesh, and its energy is corrected to the usual mesh by the change that r²SCAN shows between the two. In HSE06, where we tested it, that leaves an error of about 2 meV per atom in an insulator, and up to 20 in a metal. Where both functionals give a crystal no moments and a gap of over 0.15 eV, and r²SCAN shows that the coarser mesh displaces its structure, that is corrected in the same way.", "caveats": ["HSEsol keeps HSE06's screening length, which HSE06's authors chose partly by its agreement with 13 solids' measured band gaps."]}, "notes": ["HSEsol began from r²SCAN's result, and ran on a coarser k-mesh. Its energy is corrected to the usual mesh by the change that r²SCAN shows between the two, which in a metal leaves it uncertain by 5 to 20 meV per atom."], "structure": {"cell": {"a": 3.395}, "sites": [["Sc", "1a", 0, 0, 0], ["Ag", "1b", 0.5, 0.5, 0.5]], "relaxed_in": "HSEsol", "starting_structure": "a measured one from the Crystallography Open Database", "before_relaxation": {"space_group": "Pm-3m", "cell": {"a": 3.412}, "sites": [["Sc", "1a", 0, 0, 0], ["Ag", "1b", 0.5, 0.5, 0.5]]}}, "values": {"volume_Å3_per_atom": 19.56, "density_g_per_cm3": 6.49, "formation_energy_eV_per_atom": -0.287, "band_gap_eV": 0.0, "magnetic_order": "none"}, "measured": ["Measured at an unlisted temperature: a = 3.412 Å (Transactions of the Metallurgical Society of AIME 224, 1082, 1962; COD 1509537). The relaxed volume is 1.5% smaller."], "notes_on_the_results": {"notes": ["Relaxed ScAg: space group Pm-3m, 2 atoms in the primitive cell, 19.56 Å³ per atom, 6.49 g/cm³", "Neighbours: Sc has 8 Ag at 2.94 Å and 6 Sc at 3.39 Å. Ag has 8 Sc at 2.94 Å and 6 Ag at 3.39 Å.", "Formation energy: −0.287 eV per atom, from hcp Sc (space group P6_3/mmc, ferromagnetic in the lowest state that our search found in HSEsol, unlike the real metal) and fcc Ag (space group Fm-3m).", "Magnetism: no moments. No lower state with moments came from a search in r²SCAN.", "r²SCAN had relaxed the crystal to 19.92 Å³ per atom.", "Band gap (HSEsol): none, so it is a metal."]}, "run_times": {"this_calculation": ["r²SCAN single point, 12 runs: from 3 s (2 atoms, 1,372 k-points, spin-polarised, light settings) to 7 s (4 atoms, 864 k-points, spin-polarised, light settings) on 4 vCPUs, summing to 58 s.", "r²SCAN relaxation, 2 runs (2 atoms): 6 s (5,324 k-points, 3 steps) and 8 s (2,916 k-points, 5 steps) on 4 vCPUs.", "HSEsol relaxation (2 atoms, 1,024 k-points, 4 steps): 1.7 min on 16 vCPUs (AMD EPYC).", "Together these used 32 vCPU-minutes."]}}